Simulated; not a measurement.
{"title": "Diffusion of V through CsCl-type RuSi, by Ru vacancies", "series": ["Guests in CsCl-type RuSi, on the Ru site", "V in silicides, on a metal's site"], "method": "Plane-wave PAW DFT in our DFT code, in a neutral periodic cell of the ideal crystal, of fixed size, at 0 K, with no zero-point energy or spin–orbit coupling. The learned potential PET-OMat-S 1.0 proposed starting structures, and gives none of the values. r²SCAN relaxed them with quicker settings: a 2×2×2 k-mesh, a smearing of 0.2 eV, coarser grids, larger cores for a host's late metals, and plane waves that fade out around 390 eV. r²SCAN's energies are single points at those structures, on a 6×6×6 mesh (interpolated from a coarser one) with that cutoff at 450 eV and a search for lower electronic and magnetic states, and are extrapolated from a smearing of 0.1 eV to none. PBEsol, RPBE and optB86b-vdW gave single points on the coarse mesh, with spin only where r²SCAN has moments and with those structures stretched to each one's own lattice, and take r²SCAN's correction for the mesh.", "search": "The potential found 8 forms and tried 53 paths between them. r²SCAN then made 9 relaxations, screened the saddles that could matter by single points, and made 3 climbing-image elastic bands, from bent starts. No saddle's vibrations were calculated. The search allows one vacancy, within 5.3 Å of the guest, and at most one host atom on a wrong site, so it leaves out clusters of vacancies. This is diffusion through the perfect lattice, while in a real film grain boundaries are often much faster.", "definitions": "The migration barrier is the highest saddle of the lowest path found on which the guest can travel without end, over the defect's lowest form. The pair has to travel as a whole, so the vacancy must also get round the guest, or leave it and come back. A binding energy is positive where the two attract. The activation energies are the highest saddle over the lone guest on its site, with and without the cost of making the vacancy, and hold at low temperature while few guests are paired. But where a vacancy costs less than the binding energy, most guests on these sites are paired in equilibrium, so the one with equilibrium vacancies counts from the pair, and equals the migration barrier. Clusters aren't allowed for. A guest that prefers another sort of site has to pay that difference too. A removed host atom goes to a reservoir at either of two limits. Each is where the host meets that pure element (hexagonal close-packed Ru; diamond-cubic Si) or, if that comes first, where the other element's vacancies cost nothing. Each method has its own limits, which are named as in r²SCAN. These are outer bounds, which ignore antisites, the host's other compounds and any that the guest would form. A relaxation volume is by how much the defect would swell a free crystal, and directions are on the conventional cell's three axes.", "known_errors": "Against measurements, the main method's activation energies with equilibrium vacancies, taken at a pure element's chemical potential or midway between the two and not at these records' narrower limits, were 51% off on average (2.25 eV, and at worst 101% too high, for Mo in MoSi₂) for 10 cases in TiC, ZrC, NbC, NiAl, MoSi₂, TiSi₂, CoSi₂ and TiN, and 9 were too high. That misses our mark for the values. The other functionals erred alike. The cell's size and the search's limits explain a part. The rest, which wasn't tested, is probably that real samples are off stoichiometry, and diffuse by clusters of defects or along boundaries. So diffusion in a real film may be many decades faster. The barrier wasn't checked apart from the other terms. In tests, a final mesh 1.6 times as dense moved 9 barriers by 0.01 eV on average (0.4% of their size, and 0.03 eV at most), and 21 vacancies' formation energies by 0.03 eV on average (1.4% of their size, and 0.13 eV at most). Cells of twice the size moved 14 barriers by 0.09 eV on average (3.0% of their size, and 0.39 eV at most), and 12 vacancies' formation energies by 0.07 eV on average (2.3% of their size, and 0.29 eV at most). VASP in our DFT code's place moved 7 barriers by 0.01 eV on average (0.3% of their size, and 0.02 eV at most), and 4 vacancies' formation energies by 0.01 eV on average (0.3% of their size, and 0.02 eV at most). The search can miss a lower path or form. Of 53 routes that a test searched again, twice as hard and with other potentials, 4 ended with a saddle or a resting form over 0.1 eV lower, and 2 with one that much higher, by up to 23% of the barrier. Binding energies are less sure in proportion. The denser mesh moved 7 of them by 0.03 eV on average (9% of their size, and 0.06 eV at most), and the larger cells moved 10 by 0.04 eV (10%, and 0.14 eV at most).", "doubts": ["Some of these results are doubtful; see the notes after them."], "host": {"name": "CsCl-type RuSi", "structure": "CsCl type", "space_group": "Pm-3m (221)", "r²SCAN lattice constants, Å": [2.914, 2.914, 2.914], "r²SCAN bulk modulus, GPa": 279, "supercell": "108 sites, at least 12.36 Å from their images", "formation energy, eV per atom": {"r²SCAN": -0.65, "PBEsol": -0.71, "RPBE": -0.6, "optB86b-vdW": -0.59}, "r²SCAN mean Bader charges, e": {"Ru": -0.78, "Si": 0.78}, "r²SCAN chemical potentials, in eV from the pure elements'": {"Si-rich": {"Ru": -1.3, "Si": 0.0}}}, "values": {"migration barrier, eV": {"r²SCAN": 3.54, "PBEsol": 3.29, "RPBE": 3.0, "optB86b-vdW": 3.06}, "vacancy's formation energy, eV": {"against pure Ru": {"r²SCAN": 1.98, "PBEsol": 2.03, "RPBE": 1.86, "optB86b-vdW": 1.89}, "Ru-rich (where Si vacancies cost nothing)": {"PBEsol": 1.52, "RPBE": 1.13, "optB86b-vdW": 1.31}, "Si-rich": {"r²SCAN": 0.68, "PBEsol": 0.6, "RPBE": 0.66, "optB86b-vdW": 0.71}}, "activation energy with equilibrium vacancies, eV": {"Ru-rich (where Si vacancies cost nothing)": {"r²SCAN": 4.48, "PBEsol": 4.99, "RPBE": 4.19, "optB86b-vdW": 4.52}, "Si-rich": {"r²SCAN": 4.21, "PBEsol": 4.07, "RPBE": 3.72, "optB86b-vdW": 3.92}}, "binding energy of the lowest pair, eV": {"r²SCAN": 0.01, "PBEsol": -0.19, "RPBE": -0.05, "optB86b-vdW": -0.16}, "activation energy at a fixed concentration of vacancies, eV": {"r²SCAN": 3.53, "PBEsol": 3.47, "RPBE": 3.06, "optB86b-vdW": 3.21}, "r²SCAN binding energy of a pair 5.05 Å apart, partly with the quicker settings, eV": -0.13, "the path's highest hop that moves the guest": {"in which": "the guest moves 2.98 Å", "its top over the lowest pair, eV": {"r²SCAN": 2.63, "PBEsol": 2.55, "RPBE": 2.27, "optB86b-vdW": 2.42}}, "directions": "That barrier is for travel in all three dimensions."}, "rates": {"about": "Each is log₁₀ of a rate in s⁻¹, as ν exp(−E/kT) with that functional's energy. ν is 4.3 THz, the frequency in a sine-shaped well of the limiting hop's r²SCAN height, length and mass. That leaves out the entropy and the number of equivalent hops, which can add two or more decades, and an error of 0.1 eV is 0.75 decades at 400 °C.", "one pair's passages over the highest saddle": {"100 °C": {"r²SCAN": -35.2, "PBEsol": -31.8, "RPBE": -27.9, "optB86b-vdW": -28.6}, "400 °C": {"r²SCAN": -13.9, "PBEsol": -12.0, "RPBE": -9.9, "optB86b-vdW": -10.3}, "800 °C": {"r²SCAN": -4.0, "PBEsol": -2.8, "RPBE": -1.5, "optB86b-vdW": -1.7}}}, "the lowest form, in r²SCAN": {"form": "The guest is on a site of Ru, 0.05 Å from its centre. Empty site: Ru (4.1 Å from the guest).", "guest's nearest atoms' distances, Å": {"Si": [2.54, 2.54, 2.54, 2.54, 2.55, 2.55, 2.57, 2.57], "Ru": [2.89, 2.9, 2.9, 2.9, 2.94, 2.95]}, "guest's Bader charge, e": 0.9, "guest's Bader volume, Å³": 9.6, "guest's moment, μB": 1.71, "relaxation volume, Å³": -4.2, "atoms around the guest (x y z from it, Å)": "Si -1.50 -1.47 1.43; Si -1.50 1.47 1.43; Si 1.43 -1.47 -1.50; Si 1.43 1.47 -1.50; Si 1.51 1.39 1.51; Si 1.51 -1.39 1.51; Si -1.50 -1.45 -1.50; Si -1.50 1.45 -1.50; Ru 2.89 0.00 -0.05; Ru -0.03 -2.90 -0.04; Ru -0.03 2.90 -0.04; Ru -0.04 0.00 2.90; Ru -2.94 0.00 -0.04; Ru -0.04 0.00 -2.95"}, "the highest saddle, in r²SCAN": {"on a hop in which": "an atom of Ru moves 2.94 Å", "that atom's nearest atoms' distances, Å": {"Si": [2.3, 2.3, 2.32, 2.32]}, "guest's nearest atoms' distances, Å": {"Si": [2.44, 2.44, 2.45, 2.45, 2.52, 2.52, 2.53, 2.53], "Ru": [2.94, 2.99, 3.0, 3.0, 3.02, 3.16]}, "guest's Bader charge, e": 0.72, "guest's Bader volume, Å³": 9.7, "guest's moment, μB": 0.0, "relaxation volume, Å³": 1.9, "atoms around the guest (x y z from it, Å)": "Si 1.43 -1.36 -1.43; Si 1.42 1.36 -1.44; Si 1.17 -1.63 1.42; Si 1.17 1.63 1.42; Si -1.49 1.43 -1.44; Si -1.50 -1.43 -1.45; Si -1.53 1.46 1.40; Si -1.53 -1.46 1.40; Ru -0.02 0.00 2.94; Ru -0.09 0.00 -2.99; Ru -0.11 3.00 -0.02; Ru -0.11 -3.00 -0.02; Ru -3.02 0.00 -0.03; Ru 2.82 0.00 1.43"}, "path": {"about": "Energies here are r²SCAN's with the quicker settings, over form A, which is the lowest with the final ones. These hops can be repeated without end, and each round advances the guest by 1.68 Å along [1 -1 -1] on average.", "forms": {"A": {"energy, eV": 0.0, "form": "The guest is on a site of Ru, 0.05 Å from its centre. Empty site: Ru (4.1 Å from the guest)."}, "B": {"energy, eV": 0.21, "form": "The guest is on a site of Ru, 0.03 Å from its centre. Empty site: Ru (2.9 Å from the guest)."}}, "hops": [{"from": "A", "to": "B", "in which": "an atom of Ru moves 2.94 Å", "top, eV": 3.3}, {"from": "B", "to": "B", "in which": "the guest moves 2.98 Å", "top, eV": 2.32}, {"from": "B", "to": "A", "in which": "an atom of Ru moves 2.94 Å", "top, eV": 3.3}]}, "notes_on_the_results": {"doubts": ["A host atom's hop limits the path, and atoms can take wrong sites well under its top. Cycles with two host atoms on wrong sites weren't tried, so the barrier is an upper bound."]}, "run_times": ["r²SCAN relaxation of the perfect supercell, in our DFT code (108 atoms): 90 s on 16 vCPUs (Intel Xeon).", "r²SCAN single points at the full cutoff, on the fine mesh with a search for lower electronic states, and on the coarse mesh, in our DFT code, 6 runs (107 to 108 atoms): 31 to 54 s each on one H100.", "single points in PBEsol, RPBE, optB86b-vdW, in our DFT code, 4 runs (107 to 108 atoms): 10 to 42 s each on one H100.", "relaxations of a reference crystal or molecule in each functional, in our DFT code, 8 runs (1 to 8 atoms): 6 to 13 s each on 8 vCPUs (AMD EPYC).", "a search for forms and paths with the learned potential PET-OMat-S 1.0, which only proposes structures (107 atoms): 538 s on 8 vCPUs (Intel Xeon).", "a stretch of the search for the lowest path, which is many r²SCAN relaxations and elastic bands, in our DFT code (107 atoms): 177 s on one H100.", "a search for single sites' forms with the learned potential PET-OMat-S 1.0, which only proposes structures, 2 runs (107 to 108 atoms): 40 to 286 s each on 4 vCPUs (Intel Xeon).", "r²SCAN relaxations of one site, in our DFT code, 2 runs (107 to 108 atoms): 37 to 240 s each on 8 vCPUs (AMD EPYC, AMD EPYC 9755)."]}